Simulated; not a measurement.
{"formula": "ScMgPd2Ga2", "space_group": "P-3m1", "property": "electric field gradients and quadrupole couplings", "method": {"name": "r²SCAN", "program": "our DFT code", "known_error": "In our tests on 74 crystals, 83 quadrupole couplings of various elements lay typically 10% from the measured ones, and within 25% four times in five, though small ones can be far off."}, "notes": ["The gradients are for atoms at rest. Vzz is the tensor's principal value of largest size. A coupling is the size of eQVzz/h, for the isotope's tabulated quadrupole moment Q (Stone, IAEA, INDC(NDS)-0833, 2021).", "The gradient at Pd is what is left of large parts that cancel. In our repeats of gradients over 0.3 × 10²¹ V/m² that passed our other checks, our DFT code's and VASP's sizes differed by over a quarter at 3 of 36 sites of Pd and 12 of 55 of Pt."], "caution": "Some of these results are doubtful; see the notes after them.", "structure": {"cell": {"a": 4.376, "c": 6.055}, "sites": [["Sc", "1a", 0, 0, 0], ["Mg", "1b", 0, 0, 0.5], ["Pd", "2d", "1/3", "2/3", 0.2623], ["Ga", "2d", "1/3", "2/3", 0.7453]], "relaxed_in": "r²SCAN", "starting_structure": "a calculated one from the Alexandria database"}, "values": {"sites": {"Sc": {"Vzz_1e21_V_per_m2": -1.27, "asymmetry": 0.0, "isotope": "45Sc", "quadrupole_coupling_size_MHz": 6.75, "highest_NQR_line_MHz": 1.45}, "Mg": {"Vzz_1e21_V_per_m2": -0.43, "asymmetry": 0.0, "isotope": "25Mg", "quadrupole_coupling_size_MHz": 2.07, "highest_NQR_line_MHz": 0.62}, "Pd": {"Vzz_1e21_V_per_m2": 9.07, "asymmetry": 0.0, "isotope": "105Pd", "quadrupole_coupling_size_MHz": 145, "highest_NQR_line_MHz": 43.4}, "Ga": {"Vzz_1e21_V_per_m2": 12.4, "asymmetry": 0.0, "Vzz_axis": "along c", "isotope": "69Ga", "quadrupole_coupling_size_MHz": 51.2, "highest_NQR_line_MHz": 25.6}}}, "ground_state": {"method": "r²SCAN", "program": "our DFT code", "energy_above_hull_meV_per_atom": 48, "magnetic_order": "none"}, "notes_on_the_results": {"notes": ["By Löwdin's projections, Ga's p orbital along the axis of Vzz holds 0.72 electrons, and the two across it 0.98 each on average. These counts move charge from anions to cations, so they compare only between sites with like neighbours, and to about 0.03 electron. In our tests such counts followed large changes of a gradient, but not always those of about 10%.", "At Sc, Mg and Pd, a coarser mesh of k-points may change the gradient by up to a quarter, or by 0.04 × 10²¹ V/m² where it is small."]}, "run_times": {"this_property": ["Our DFT code, r²SCAN single point with electric field gradients (6 atoms, 4,500 k-points): 15 s on 16 vCPUs (AMD EPYC).", "Our DFT code, r²SCAN single point with electric field gradients (6 atoms, 2,304 k-points): 26 s on 4 vCPUs (AMD EPYC).", "Our DFT code, r²SCAN single point (6 atoms, 972 k-points): 18 s on 4 vCPUs (AMD EPYC).", "Together these used 6.9 vCPU-minutes."]}}